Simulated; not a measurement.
{"formula": "C6H6NBr", "space_group": "P2_1/m", "property": "band gap", "method": {"name": "HSE06, without phonons or spin–orbit coupling, but for the values that name the coupling", "program": "dft", "known_error": "In our tests on crystals of molecules or rare-gas atoms, HSE06's gap was 2 to 4.6 eV narrower than our G₀W₀'s and 3.8 narrower than one measured band gap, though 0.3 above one edge of absorption."}, "notes": ["HSE06's band edges were sought on its k-mesh, at points where the ground state's bands lie at or near their edges, and where its own levels pointed to a narrower gap. So a place that symmetry doesn't fix is usually taken from those bands, and is only rough.", "Coordinates of k are in the reciprocal axes of the conventional cell."], "values": {"band_gap_eV": 4.79, "gap_type": "indirect", "valence_top_at": "near k = (0.25, 0, −0.13)", "conduction_bottom_at": "near k = (0, 0.2, 0.5)", "least_direct_gap_eV": 4.82, "least_direct_gap_at": "Γ", "band_gap_with_spin_orbit_eV": 4.78}, "structure": {"cell": {"a": 6.083, "b": 6.405, "c": 7.804, "beta": 92.92}, "sites": [["C", "2e", 0.0262, 0.25, 0.4655], ["C", "2e", 0.0443, 0.25, 0.7559], ["C", "2e", 0.6688, 0.25, 0.2883], ["C", "2e", 0.6932, 0.25, 0.612], ["C", "2e", 0.7975, 0.25, 0.4566], ["C", "2e", 0.8171, 0.25, 0.7661], ["H", "2e", 0.1168, 0.25, 0.3489], ["H", "2e", 0.5142, 0.25, 0.6126], ["H", "2e", 0.7403, 0.25, 0.888], ["H", "2e", 0.7779, 0.25, 0.1817], ["H", "4f", 0.4366, 0.6118, 0.7237], ["N", "2e", 0.1482, 0.25, 0.6133], ["Br", "2e", 0.2255, 0.25, 0.9655]], "relaxed_in": "r²SCAN+rVV10", "starting_structure": "a measured one from the Crystallography Open Database"}, "ground_state": {"method": "r²SCAN+rVV10", "program": "dft", "energy_above_hull_meV_per_atom": 280, "band_gap_eV": 3.94, "magnetic_order": "none"}, "notes_on_the_results": {"notes": ["The gap with spin–orbit coupling is HSE06's, less the 0.01 eV that the coupling takes from the gap in r²SCAN on this structure.", "The remaining notes are on the crystal's structure and ground state.", "Its volume ends 5% smaller than in the measured structure from which it began. The calculation leaves out thermal and zero-point expansion."]}, "run_times": {"this_property": ["HSE06 single point with band energies (28 atoms, 3×3×3 k-mesh, bands at 10 k-points): 18 s on 16 vCPUs (AMD EPYC).", "r²SCAN single point (28 atoms, 36 k-points): 11 s on 4 vCPUs (AMD EPYC).", "r²SCAN single point (28 atoms, 120 k-points): 7 s on 16 vCPUs (AMD EPYC).", "r²SCAN single point with band energies, 2 runs (28 atoms, 36 k-points): 7 s (bands at 43 k-points) and 9 s (bands at 100 k-points) on 16 vCPUs (AMD EPYC).", "r²SCAN+SOC single point with band energies (28 atoms, 36 k-points, with a search for the band edges over many further k-points): 18 s on 16 vCPUs (AMD EPYC).", "Together these used 16 vCPU-minutes.", "Of these, the runs added for a study of the band edges with spin–orbit coupling (methods run: r²SCAN, r²SCAN+SOC) used 12 vCPU-minutes.", "A calculation may also rest on runs that weren't added for it."]}}